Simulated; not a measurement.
{"formula": "CdO", "space_group": "P4_2/mnm", "property": "relaxed structure and formation energy", "method": {"name": "r²SCAN", "program": "dft", "known_error": "On oxides and halides in our tests, it missed measured formation enthalpies by 0.07 eV per atom and volumes by 1% on average. Its competing phases and elements may have used any of our builds. Put on one zero, their energies agreed within 0.13 meV per atom in nine of ten, but about one magnetic run in fifty ended in another state."}, "notes": ["A learned potential took the relaxation's first steps, and DFT finished it. No distortion of lower symmetry was looked for, except any that an order of spins or orbitals brings, so the crystal may be unstable against one.", "The hull is built from a list of measured and predicted phases of these elements, in the same method. Most of those were relaxed by a learned potential and then loosely by DFT, which in a few left the potential's cell as it was.", "The formation energy is relative to hcp Cd and O₂ molecules.", "The gap of an oxide of Zn, Cd, In or tetravalent Sn in r²SCAN is often half the real one."], "caution": "Some of these results are doubtful; see the notes after them.", "values": {"formation_energy_eV_per_atom": -1.149, "energy_above_hull_meV_per_atom": 107, "cohesive_energy_eV_per_atom": 3.1, "band_gap_eV": 0.17, "gap_is_direct": true, "least_direct_gap_eV": 0.17, "density_g_per_cm3": 6.28, "volume_Å3_per_atom": 16.98, "magnetic_order": "none", "dimensions_of_bonding": 3, "is_polar": false, "nearest_neighbours_Å": {"Cd–O": 2.16}, "neighbours": {"Cd": "4 O (2 at 2.16 and 2 at 2.23 Å) [CdO₄ tetrahedron, angles 88 to 116°]", "O": "4 Cd (2 at 2.16 and 2 at 2.23 Å)"}, "shortest_distances_of_other_pairs_Å": {"Cd–Cd": 3.22}, "lowest_mixture_of_other_formulas": [{"formula": "Cd4O3", "space_group": "R-3m", "share_of_atoms": 0.7, "formation_energy_eV_per_atom": -1.024, "structure_is_from": "Alexandria"}, {"formula": "CdO2", "space_group": "Pa-3", "share_of_atoms": 0.3, "formation_energy_eV_per_atom": -0.67, "structure_is_from": "the Materials Project"}], "energy_above_that_mixture_meV_per_atom": -231}, "measured": ["Measured on CdO (phase not stated): band gap 0.84 eV (indirect).", "Measured on CdO (phase not stated): band gap 0.84 eV (low-temperature data where available).", "Measured on CdO (cubic, Fm-3m): cohesive energy 3.1916 eV per atom (0 K).", "Measured on CdO (rock salt, Fm-3m): cohesive energy 147.5 kcal/mol.", "Measured on CdO (Fm-3m): cohesive energy 148 kcal/mol, or 3.209 eV per atom.", "Measured on CdO (Fm-3m): density 8.238 g/cm³.", "Measured on CdO (rock-salt, Fm-3m): density 8.15 g/cm³.", "Measured on CdO (Fm-3m): density 8.15 g/cm³ (293 K, crystalline).", "Measured on CdO (Fm-3m): formation enthalpy -258.4 kJ/mol (298 K, Kubaschewski thermochemical tables).", "Measured on CdO (cubic, Fm-3m): formation enthalpy -258.4 kJ/mol (298 K).", "Measured on CdO (fcc, Fm-3m): formation enthalpy -1.338 eV/atom (298 K).", "Measured on CdO (Fm-3m): optical gap 2.29 eV (polycrystal, direct, Burstein-shifted, electron concentration 0.9 to 1.6e20 cm-3, photocurrent quantum yield spectra).", "Measured on CdO (Fm-3m): smallest direct gap 2.26 eV (polycrystal, optical, degenerate n-type, annealed at 900 C, Burstein-shifted, photocurrent spectroscopy).", "Measured on CdO (rocksalt, Fm-3m): smallest direct gap 2.3 eV (optical band gap).", "Measured on CdO (Fm-3m): smallest direct gap 2.29 eV (polycrystal, optical, degenerate n-type, annealed at 1000 C, Burstein-shifted, photocurrent spectroscopy).", "Measured on CdO (Fm-3m): volume 12.94 Å³/atom (diffraction)."], "structure": {"cell": {"a": 6.09, "c": 3.662}, "sites": [["Cd", "4f", 0.1869, 0.1869, 0], ["O", "4g", 0.1794, 0.8206, 0]], "relaxed_in": "r²SCAN", "before_relaxation": {"source": "a calculated one from the Alexandria database", "space_group": "P4_2/mnm", "cell": {"a": 6.244, "c": 3.67}, "sites": [["Cd", "4f", 0.185, 0.185, 0], ["O", "4g", 0.1775, 0.8225, 0]]}}, "notes_on_the_results": {"notes": ["With a gap as narrow as this crystal's, r²SCAN can put the wrong valley lowest, as it does in Ge.", "Through its 4 O, Cd shares an edge with 1 Cd, and corners with 10 Cd (Cd–O–Cd 112 to 116°).", "The crystal lies 107 meV per atom above another structure of this formula, a measured one (COD 9006671) in space group Fm-3m. That structure has a formation energy of −1.257 eV per atom and 13.0 Å³ per atom, and is listed with 2 atoms in its primitive cell. On its own mesh of k-points, that structure's gap is 0.1 eV in r²SCAN (a full calculation, which looks between those k-points, may find it up to 1 eV narrower, or closed).", "No moments survive from a start with parallel spins.", "The band gap is direct, at Γ."]}, "run_times": {"relaxation_and_ground_state": ["The learned potential PET-MAD, first guess at the structure, which DFT may not use (8 atoms): 13 s on 4 vCPUs (AMD EPYC).", "r²SCAN single point, 5 runs (8 atoms): from 3 s (80 k-points, light settings) to 8 s (80 k-points, spin-polarised, light settings) on 4 vCPUs (AMD EPYC), summing to 34 s.", "r²SCAN relaxation (8 atoms, 128 k-points, 7 steps): 12 s on 4 vCPUs (AMD EPYC).", "r²SCAN single point with band energies, 2 runs (8 atoms, 160 k-points): 5 s (bands at 3 k-points) and 12 s (bands at 108 k-points) on 4 vCPUs (AMD EPYC).", "Together these used 5.1 vCPU-minutes."]}}